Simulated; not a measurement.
{"material": "amorphous SiO₂/largely crystalline HfO₂ with an oxide layer of 75% Mo and 25% La", "family": "dipole layers between amorphous silica and largely crystalline hafnia", "design": {"dopant": "Mo", "codopant": "La", "share": 25}, "added_cations_1e14_per_cm2": {"La": 1.81, "Mo": 5.44}, "method": "Learned potentials made this structure. NEP89 quenched the two films, and PET-MAD relaxed them, and then, with every mass set to 25 u, melted the middle of the stack at 5000 K, held it at 3200 K for 4.5 ps, cooled it to 1400 K in 9 ps and then to 100 K, and relaxed it. r²SCAN at 500 eV (PAW, Γ point, dipole correction) then relaxed it for up to 12 steps, towards 0.12 eV/Å. Atoms tagged 0 stayed where the potentials put them, and those tagged 2 moved as one body. The undoped stacks' and crystalline oxides' values were calculated beforehand in the DFT code, with the same PAW files. A threshold shift is the vacuum step of a blank, which is the same stack with a layer of HfO₂, less this stack's.", "check_against_measurements": "This method missed its check: for six elements, differences between mean shifts were 0.32 V off, where 0.25 was allowed and predicting no change gives 0.44. That supports a large change's direction, and not its size. The other quantities are unchecked. No measured shift was compared for Mo.", "limits": "There is no silicon channel, gate metal or fixed charge, and the layer was put at the interface by hand. The potentials have no explicit long-range electrostatics. PET-MAD's energies favour large dipoles more than r²SCAN's do, so it probably exaggerates differences between layers. The slab's free faces can set its gap. The melt's height is fixed by an assumed volume for each oxide, which the added thickness mostly repeats.", "note": "This is one small glass. Its step scatters from glass to glass by 0.6 to 1.2 V, depending on the layer, so only the mean of many is a prediction. A state's shares are as the DFT code divides it among the atoms, and another division would give other shares.", "zero_of_the_shifts": "The blank only adds HfO₂ to HfO₂, which should shift nothing, yet its vacuum step lies 0.26 ± 0.05 V from that of the stack with no layer, for an unknown cause. So the zero of these shifts is unsure by about that much, and those from the blank were mostly more negative than the measured ones.", "threshold_shift_of_all_cells_V": {"mean": -0.326, "standard_error": 0.084, "cells": 125, "mean_from_the_stack_with_no_layer": -0.053}, "r2SCAN": {"vacuum_step_hafnia_less_silica_eV": -0.05, "slab_gap_eV": 2.083, "highest_filled_state_shares": {"O": 0.94, "Si": 0.0, "Hf": 0.06, "La": 0.0, "Mo": 0.0}, "lowest_empty_state_shares": {"O": 0.39, "Si": 0.0, "Hf": 0.01, "La": 0.0, "Mo": 0.6}, "threshold_shift_V": -1.041, "largest_force_left_eV_per_angstrom": 0.699, "dopants": {"La": {"effective_coordination_number": 5.09, "oxygen_bond_angstrom": 2.38, "share_of_its_oxygens_on_Si": 0.2, "share_of_its_oxygens_on_Hf": 0.5}, "Mo": {"effective_coordination_number": 4.16, "oxygen_bond_angstrom": 1.801, "share_of_its_oxygens_on_Si": 0.12, "share_of_its_oxygens_on_Hf": 0.48}}, "Si_O_Si_bridges": 46, "oxygens_on_one_Si": 4, "O_O_bonds": 0}, "structure_from_the_learned_potentials": {"cell_angstrom": [10.5, 10.5, 31.0], "elements": "O O O Si O O Si Si O O O O O O Si O O Si Si O O O Si O O Si Si Si Si O O O Si Si O O O O O O O O O Si O Si O O O O O O Si Si Si O Si O Si O Si O O Si O Si Si O O O O O O O Hf Hf O O O Hf O O O Hf O Hf Hf O O O O Hf O Hf O O Hf O Hf O Hf O O Hf O Hf O O O O O O Hf O O O O Hf Hf Hf O O O O O Hf O Hf O O O Hf Hf Hf O O Hf O Hf O O O O O La O O O O Mo Mo O O O O Mo O O Mo O O O O Mo O O La O O O O Mo O", "tags": "01010100010011000111100111110000001010000111001100110011100000001111001121211112211112222111111121111222212212222111221122211112121121122122112111111111111111111111111111111", "positions_angstrom": [[1.491, 1.993, 8.985], [2.458, 4.028, 10.501], [9.067, 2.102, 5.479], [4.008, 8.861, 12.141], [9.126, 8.83, 7.637], [3.196, 5.228, 12.74], [10.117, 4.784, 8.361], [3.852, 3.66, 6.648], [1.049, 8.034, 7.704], [5.788, 8.488, 9.461], [8.272, 7.332, 5.636], [5.706, 0.946, 8.206], [7.28, 2.169, 9.969], [0.323, 10.142, 9.111], [5.2, 6.271, 7.263], [8.322, 10.027, 5.442], [3.523, 3.583, 8.208], [0.599, 1.001, 9.881], [2.34, 4.036, 12.109], [0.709, 4.262, 12.425], [7.773, 7.884, 11.203], [2.605, 4.09, 5.736], [10.39, 8.672, 8.639], [1.359, 0.725, 11.285], [9.618, 6.269, 12.035], [8.465, 2.228, 11.076], [6.65, 8.926, 10.726], [9.922, 4.771, 11.515], [1.323, 4.971, 6.11], [8.034, 4.657, 5.833], [4.728, 7.453, 6.257], [4.507, 6.543, 8.71], [7.152, 0.854, 8.957], [3.943, 8.838, 6.553], [7.725, 5.362, 18.854], [4.949, 4.838, 6.558], [10.21, 4.788, 9.942], [9.481, 3.463, 7.657], [6.614, 1.457, 5.76], [8.233, 0.871, 7.738], [0.058, 4.29, 5.371], [7.422, 10.197, 10.065], [2.704, 2.536, 12.679], [4.258, 8.024, 9.296], [1.112, 4.947, 7.738], [1.286, 8.006, 6.091], [9.766, 1.792, 10.248], [3.629, 1.732, 10.375], [4.82, 10.1, 6.126], [6.773, 6.34, 7.524], [8.725, 3.696, 11.738], [10.113, 7.795, 9.962], [9.26, 3.594, 6.04], [5.319, 1.043, 6.616], [2.818, 2.841, 9.445], [3.468, 7.84, 13.269], [2.853, 1.196, 11.73], [9.29, 6.03, 7.722], [9.034, 8.709, 6.012], [0.013, 8.662, 5.363], [8.076, 6.075, 6.64], [2.578, 8.879, 5.702], [1.52, 6.485, 5.614], [8.101, 0.973, 6.115], [5.633, 9.065, 11.988], [3.364, 6.334, 13.962], [9.362, 7.738, 11.391], [2.208, 6.012, 15.023], [3.565, 8.89, 8.132], [4.25, 2.17, 6.22], [3.498, 10.391, 12.415], [3.768, 7.638, 17.037], [6.881, 5.379, 24.931], [9.564, 4.21, 20.694], [4.169, 5.616, 25.031], [6.146, 9.142, 20.391], [2.491, 9.683, 19.769], [0.119, 9.224, 19.671], [2.253, 1.688, 19.273], [4.285, 1.713, 25.07], [8.193, 0.264, 25.073], [4.848, 6.195, 14.66], [5.925, 1.514, 16.407], [2.8, 8.156, 21.171], [0.393, 10.129, 21.842], [6.95, 7.306, 24.244], [1.386, 3.572, 23.461], [5.247, 7.329, 25.464], [10.466, 3.496, 25.05], [5.692, 5.283, 20.365], [8.207, 1.35, 22.569], [9.238, 6.17, 17.82], [0.723, 7.411, 21.648], [0.653, 5.557, 20.636], [5.605, 0.347, 21.366], [9.527, 2.919, 17.312], [9.543, 9.086, 24.866], [3.384, 0.41, 16.6], [3.848, 5.152, 21.339], [6.248, 7.943, 18.57], [4.174, 1.654, 20.596], [8.009, 8.064, 25.637], [8.296, 6.189, 23.1], [9.159, 5.116, 24.624], [5.676, 1.962, 23.637], [9.348, 8.542, 21.24], [2.699, 2.122, 23.988], [4.879, 5.403, 23.216], [8.164, 9.736, 19.968], [2.314, 5.028, 24.468], [2.963, 0.005, 25.23], [8.468, 9.02, 23.155], [6.371, 3.884, 23.482], [4.466, 3.211, 21.69], [0.424, 0.32, 17.385], [7.353, 3.86, 21.797], [10.242, 6.776, 25.11], [4.158, 8.943, 24.7], [9.359, 9.828, 18.216], [1.902, 1.536, 17.349], [4.616, 3.663, 25.545], [5.477, 0.024, 25.19], [8.004, 3.303, 24.529], [4.94, 5.45, 17.608], [9.18, 8.082, 17.453], [7.768, 5.72, 20.916], [3.149, 9.33, 22.84], [9.37, 1.808, 24.407], [10.141, 1.332, 19.863], [0.191, 0.358, 25.018], [9.392, 6.774, 20.177], [6.071, 4.048, 18.772], [6.813, 0.123, 23.564], [8.65, 2.448, 20.832], [6.897, 3.852, 16.768], [2.862, 7.356, 24.926], [1.672, 0.226, 23.497], [2.384, 1.046, 21.587], [1.278, 6.833, 23.719], [5.783, 8.777, 23.297], [0.239, 1.963, 22.923], [0.092, 5.182, 23.038], [0.82, 8.802, 23.833], [2.631, 6.15, 19.919], [10.496, 3.804, 15.012], [2.939, 6.599, 22.427], [4.968, 3.568, 14.874], [7.431, 2.578, 19.256], [1.736, 3.286, 16.476], [5.486, 7.229, 17.18], [6.097, 4.807, 15.155], [9.883, 8.98, 12.327], [5.738, 9.163, 16.246], [5.259, 10.464, 18.79], [4.552, 2.81, 18.986], [9.335, 10.478, 13.352], [1.964, 4.187, 21.536], [7.299, 4.662, 13.975], [8.031, 2.267, 16.752], [6.84, 6.512, 16.194], [4.624, 7.953, 20.669], [9.711, 5.432, 16.071], [8.372, 9.844, 14.566], [1.146, 0.328, 20.296], [0.497, 5.547, 18.566], [7.312, 7.689, 21.223], [2.487, 5.549, 17.338], [0.14, 0.814, 14.083], [8.019, 0.553, 17.315], [8.308, 1.158, 12.312], [8.425, 2.257, 15.061], [5.117, 0.119, 17.018], [3.486, 8.247, 10.7]]}, "structure_after_r2SCAN": {"cell_angstrom": [10.5, 10.5, 31.0], "elements": "O O O Si O O Si Si O O O O O O Si O O Si Si O O O Si O O Si Si Si Si O O O Si Si O O O O O O O O O Si O Si O O O O O O Si Si Si O Si O Si O Si O O Si O Si Si O O O O O O O Hf Hf O O O Hf O O O Hf O Hf Hf O O O O Hf O Hf O O Hf O Hf O Hf O O Hf O Hf O O O O O O Hf O O O O Hf Hf Hf O O O O O Hf O Hf O O O Hf Hf Hf O O Hf O Hf O O O O O La O O O O Mo Mo O O O O Mo O O Mo O O O O Mo O O La O O O O Mo O", "tags": "01010100010011000111100111110000001010000111001100110011100000001111001121211112211112222111111121111222212212222111221122211112121121122122112111111111111111111111111111111", "positions_angstrom": [[1.491, 1.993, 8.985], [2.457, 4.054, 10.484], [9.067, 2.102, 5.479], [4.082, 8.906, 12.106], [9.126, 8.83, 7.637], [3.112, 5.257, 12.775], [10.117, 4.784, 8.361], [3.852, 3.66, 6.648], [1.049, 8.034, 7.704], [5.797, 8.517, 9.381], [8.272, 7.332, 5.636], [5.706, 0.946, 8.206], [7.314, 2.146, 9.973], [0.304, 10.151, 9.096], [5.2, 6.271, 7.263], [8.322, 10.027, 5.442], [3.523, 3.583, 8.208], [0.632, 0.979, 9.9], [2.324, 4.046, 12.089], [0.7, 4.237, 12.408], [7.766, 7.763, 11.034], [2.605, 4.09, 5.736], [10.39, 8.672, 8.639], [1.484, 0.647, 11.23], [9.614, 6.236, 12.024], [8.464, 2.193, 11.127], [6.69, 8.883, 10.648], [9.904, 4.731, 11.516], [1.323, 4.971, 6.11], [8.034, 4.657, 5.833], [4.728, 7.453, 6.257], [4.507, 6.543, 8.71], [7.152, 0.854, 8.957], [3.943, 8.838, 6.553], [8.09, 5.753, 18.782], [4.949, 4.838, 6.558], [10.208, 4.766, 9.939], [9.481, 3.463, 7.657], [6.614, 1.457, 5.76], [8.233, 0.871, 7.738], [0.058, 4.29, 5.371], [7.463, 10.168, 10.027], [2.75, 2.558, 12.636], [4.271, 8.033, 9.283], [1.112, 4.947, 7.738], [1.286, 8.006, 6.091], [9.816, 1.747, 10.371], [3.676, 1.773, 10.341], [4.82, 10.1, 6.126], [6.773, 6.34, 7.524], [8.688, 3.693, 11.715], [10.152, 7.783, 9.958], [9.26, 3.594, 6.04], [5.319, 1.043, 6.616], [2.813, 2.853, 9.443], [3.492, 7.907, 13.216], [2.93, 1.213, 11.703], [9.29, 6.03, 7.722], [9.034, 8.709, 6.012], [0.013, 8.662, 5.363], [8.076, 6.075, 6.64], [2.578, 8.879, 5.702], [1.52, 6.485, 5.614], [8.101, 0.973, 6.115], [5.708, 9.027, 11.935], [3.365, 6.429, 13.93], [9.339, 7.689, 11.357], [2.212, 6.261, 15.026], [3.565, 8.89, 8.132], [4.25, 2.17, 6.22], [3.652, 10.454, 12.392], [4.167, 7.969, 17.002], [7.27, 5.859, 24.864], [9.972, 4.692, 20.617], [4.558, 6.096, 24.964], [6.602, 9.594, 20.119], [3.137, 10.497, 19.757], [0.779, 9.686, 19.652], [2.536, 2.44, 19.422], [4.675, 2.193, 25.003], [8.582, 0.744, 25.006], [4.826, 6.24, 14.599], [6.663, 1.646, 15.82], [3.198, 8.733, 21.045], [0.772, 10.657, 21.792], [7.34, 7.786, 24.177], [1.776, 4.052, 23.394], [5.637, 7.809, 25.396], [10.856, 3.976, 24.983], [6.049, 5.744, 20.278], [8.561, 1.814, 22.508], [9.609, 6.695, 17.836], [1.135, 7.886, 21.578], [1.026, 6.028, 20.587], [5.962, 0.768, 21.078], [9.854, 3.566, 17.321], [9.933, 9.566, 24.799], [4.021, 0.89, 16.462], [4.237, 5.682, 21.299], [6.8, 8.222, 18.329], [4.488, 2.093, 20.516], [8.399, 8.544, 25.57], [8.685, 6.669, 23.032], [9.548, 5.596, 24.557], [6.066, 2.443, 23.57], [9.791, 9.027, 21.202], [3.089, 2.603, 23.921], [5.269, 5.883, 23.149], [8.709, 10.123, 19.84], [2.704, 5.509, 24.4], [3.353, 0.485, 25.163], [8.858, 9.5, 23.088], [6.76, 4.365, 23.415], [4.888, 3.692, 21.492], [1.189, 0.905, 17.536], [7.759, 4.377, 21.752], [10.632, 7.256, 25.043], [4.548, 9.423, 24.633], [10.006, 10.369, 18.198], [2.696, 2.1, 17.473], [5.006, 4.143, 25.478], [5.866, 0.504, 25.123], [8.393, 3.783, 24.462], [5.345, 5.758, 17.504], [9.761, 8.624, 17.444], [8.125, 6.214, 20.829], [3.542, 9.849, 22.742], [9.76, 2.288, 24.34], [10.461, 1.744, 19.783], [0.581, 0.838, 24.95], [9.774, 7.259, 20.115], [6.436, 4.379, 18.784], [7.202, 0.603, 23.497], [9.067, 2.934, 20.841], [7.162, 4.039, 16.768], [3.252, 7.836, 24.859], [2.062, 0.707, 23.43], [2.727, 1.622, 21.625], [1.668, 7.314, 23.652], [6.173, 9.257, 23.23], [0.552, 2.515, 22.811], [0.479, 5.664, 22.967], [1.21, 9.282, 23.766], [3.02, 6.626, 19.842], [10.99, 4.469, 15.183], [3.394, 7.206, 22.332], [4.725, 3.725, 15.54], [7.77, 2.992, 19.366], [2.15, 3.783, 16.674], [5.906, 7.587, 16.972], [5.989, 4.866, 15.313], [9.744, 8.923, 12.324], [6.097, 9.328, 15.906], [6.117, 10.772, 18.336], [4.915, 3.011, 18.711], [9.378, 10.48, 13.348], [2.389, 4.729, 21.513], [6.866, 4.346, 13.959], [8.543, 2.723, 16.593], [6.997, 6.692, 15.858], [4.989, 8.52, 20.391], [9.834, 6.007, 16.042], [8.604, 10.022, 14.758], [1.562, 0.922, 20.265], [0.866, 6.016, 18.5], [7.681, 8.18, 21.118], [2.927, 6.003, 17.447], [0.327, 0.72, 13.802], [8.678, 1.066, 17.252], [8.256, 1.153, 12.369], [9.108, 2.766, 14.95], [5.741, 0.428, 16.626], [3.523, 8.295, 10.682]]}, "run_times": ["melt and quench of 2 cells with the learned potential PET-MAD, 64 runs (173 atoms): 2,351 to 5,609 s each on 4 vCPUs (AMD EPYC, Intel Xeon).", "r²SCAN relaxation, 127 runs (173 atoms): 161 to 933 s each on 16 vCPUs (AMD EPYC, Intel Xeon).", "HSE06 single point, 4 runs (173 atoms): 524 to 1,061 s each on 16 vCPUs (AMD EPYC, Intel Xeon)."]}